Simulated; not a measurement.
{"material": "amorphous Nd₂O₃ on monolayer MoTe₂", "family": "amorphous insulators on monolayer channels", "design": {"channel": "MoTe2", "host": "Nd", "guest": null, "share": 0.5, "nitrogen": 0}, "what": "one periodic stack of partly crystallised Nd₂O₃ and monolayer MoTe₂, with two interfaces", "formula": "Mo12Nd50H8O79Te24", "method": "A stack is periodic, with one perfect trigonal prismatic sheet of 12 formula units between the two faces of a film of the insulator. The film was melted and quenched alone by the learned potential PET-MAD, with every mass set to 25 u, and four hydrogens on each face, which extra anions balance (two H₂O in an oxide). Restraints kept it within 21 Å, the anions apart, and each hydrogen on an anion near its face. That potential, with D3's dispersion, laid the sheet on the film and set the stack's height. Then r²SCAN+rVV10 relaxed its atoms for up to about eight steps at Γ, and r²SCAN at one other k-point lined up the sheet and the film's middle by the potentials at their atoms. The insulator's edges are medians over 6 cells of the glass alone, which PET-MAD quenched and r²SCAN relaxed. They are from PBE0 with 1/ε∞ of exact exchange, in one snapshot of PET-MAD's zero-point and 300 K vibrations. The sheet is cut from the 2H crystal, as r²SCAN+rVV10 relaxes that. Its edges are the free sheet's in HSE06, each moved as spin–orbit coupling moves r²SCAN's. The code is our DFT code, but for the crystal, the spin–orbit shifts and the glass's ε∞, which are VASP's.", "check_against_measurements": {"summary": "This method failed its check, against 20 barriers for holes by photoemission on MoS₂ and WS₂ of one or more layers. A change of insulator was 1.31 eV off (root mean square), where 0.5 was allowed and predicting no change gives 1.28. The values were 1.0 eV off, and the worst, one each of TiO₂ and ZnO, 2.5 eV. Three changes of channel on silica were 0.95 eV off, against 0.57. Six conduction edges by internal photoemission were from 0.4 eV too low to 1.4 eV too high. These figures are from before hydrogen was tethered to the anions in the melt. The channel's gap, which the barrier for electrons subtracts, is unchecked, as are the density, the permittivity and the bonds.", "properties": {}}, "known_limit": "Where our DFT code holds a lanthanide's 4f shell in the core, it uses pslibrary's PAW files with an added f projector. That projector was set by agreement with VASP, so a repeat in VASP isn't wholly independent.", "caveats": ["The barriers rest on the dipoles of the film's faces, which the potential and the assumed amount of hydrogen set, and the standard errors leave that out. The potential feels no long-range field, and nothing keeps a film unpolarised. So a stack's barriers are for the film's middle, between faces whose own can differ by 2 eV. An insulator that is grown on a sheet may meet it quite differently, and its screening of the sheet's gap isn't included.", "A stack has a gap if r²SCAN gives it over 0.3 eV at its one k-point. The others are averaged in, and the mean is unsound if they are the majority.", "The learned potential treated Nd as La. DFT has Nd with its 4f shell in the core, so the edges leave out any 4f levels.", "By our own rule, a cell is partly crystallised if its cations' strongest Bragg peak is over half a perfect crystal's. Glassy ones have 0.15 to 0.4 of it, and some lie between.", "The hybrid's gaps of these glasses can miss those of real films by about 2 eV either way. Silica's is 9.9 eV against a measured 8.9 (Afanas'ev and Stesmans, 2000).", "The quick quench leaves defects in some films, such as molecules of water, or silicon with under four anions."], "this_stack": {"electron_barrier_ev": 2.69, "hole_barrier_ev": 0.889, "r2scan_gap_at_one_k_point_ev": 0.9}, "mean_of_all_stacks": {"electron_barrier_ev": 2.948, "hole_barrier_ev": 0.632, "percent_with_a_gap": 93.75}, "partly_crystallised": true, "strongest_bragg_peak_of_the_cations": 0.628, "closest_pair_across_without_hydrogen": {"atoms": "Te–O", "angstrom": 2.96}, "hydrogens_on_no_anion": 0, "quench_ps": 14.7, "structure_from_learned_potential": {"lattice_angstrom": [[12.271, 0.0, 0.0], [-6.135, 10.627, 0.0], [0.0, 0.0, 26.262]], "sites_fractional": [["Mo", 0.1594, 0.6721, 0.0718], ["Te", 0.8245, 0.3384, 0.0041], ["Te", 0.8281, 0.3389, 0.1396], ["Mo", 0.3233, 0.006, 0.0716], ["Te", 0.9939, 0.6716, 0.0027], ["Te", 0.9939, 0.6755, 0.1394], ["Mo", 0.1682, 0.1762, 0.0672], ["Te", 0.8249, 0.8398, 0.0025], ["Te", 0.8267, 0.8422, 0.1376], ["Mo", 0.3267, 0.5056, 0.0698], ["Te", 0.996, 0.1755, 0.0011], ["Te", 0.0004, 0.1736, 0.1333], ["Mo", 0.4984, 0.8407, 0.0714], ["Te", 0.161, 0.5083, 0.0016], ["Te", 0.1606, 0.5052, 0.1389], ["Mo", 0.4925, 0.3435, 0.0698], ["Te", 0.1607, 0.004, 0.0002], ["Te", 0.1585, 0.0096, 0.1382], ["Mo", 0.6583, 0.6729, 0.0704], ["Te", 0.3302, 0.344, 0.9987], ["Te", 0.3271, 0.3408, 0.1383], ["Mo", 0.8252, 0.0078, 0.0688], ["Te", 0.4928, 0.6729, 0.0016], ["Te", 0.4922, 0.671, 0.1393], ["Mo", 0.6597, 0.1703, 0.0714], ["Te", 0.3297, 0.8413, 0.0053], ["Te", 0.3287, 0.8405, 0.1396], ["Mo", 0.8277, 0.5072, 0.0717], ["Te", 0.4896, 0.1717, 0.0042], ["Te", 0.4926, 0.1755, 0.1378], ["Mo", 0.9943, 0.8411, 0.07], ["Te", 0.6625, 0.5076, 0.0022], ["Te", 0.6593, 0.5077, 0.1386], ["Mo", 0.9951, 0.3425, 0.0699], ["Te", 0.6586, 0.0065, 0.0005], ["Te", 0.6637, 0.0068, 0.1398], ["O", 0.7721, 0.5751, 0.7184], ["Nd", 0.4037, 0.0792, 0.2703], ["O", 0.5827, 0.769, 0.8637], ["O", 0.9835, 0.1332, 0.4884], ["Nd", 0.8227, 0.2298, 0.8476], ["O", 0.0154, 0.1703, 0.3338], ["Nd", 0.3573, 0.9637, 0.7399], ["Nd", 0.3113, 0.4646, 0.6044], ["O", 0.1774, 0.6553, 0.3328], ["O", 0.9922, 0.3326, 0.6166], ["Nd", 0.0317, 0.5156, 0.3926], ["Nd", 0.7356, 0.5794, 0.4324], ["Nd", 0.7308, 0.3528, 0.3141], ["Nd", 0.4668, 0.2126, 0.6333], ["O", 0.3581, 0.9891, 0.424], ["O", 0.2562, 0.3995, 0.3505], ["Nd", 0.4755, 0.551, 0.845], ["Nd", 0.6024, 0.6874, 0.5377], ["Nd", 0.7256, 0.9907, 0.7329], ["O", 0.3354, 0.7454, 0.7924], ["Nd", 0.3006, 0.6913, 0.492], ["Nd", 0.8164, 0.9186, 0.8591], ["O", 0.6334, 0.0682, 0.4727], ["O", 0.4516, 0.404, 0.6464], ["O", 0.4656, 0.6644, 0.6302], ["Nd", 0.0872, 0.0653, 0.2815], ["O", 0.0027, 0.8607, 0.675], ["O", 0.696, 0.7631, 0.4601], ["O", 0.6317, 0.5115, 0.5221], ["O", 0.1502, 0.888, 0.7668], ["O", 0.9294, 0.1784, 0.2429], ["O", 0.1915, 0.5484, 0.5587], ["Nd", 0.109, 0.3748, 0.2775], ["Nd", 0.7867, 0.5182, 0.5742], ["Nd", 0.9922, 0.6913, 0.7291], ["O", 0.6151, 0.4788, 0.8595], ["O", 0.862, 0.738, 0.38], ["Nd", 0.0911, 0.2529, 0.4097], ["O", 0.184, 0.4828, 0.4461], ["O", 0.6437, 0.1594, 0.2589], ["O", 0.9687, 0.4906, 0.708], ["Nd", 0.7187, 0.8015, 0.3595], ["O", 0.2092, 0.7573, 0.6795], ["Nd", 0.7662, 0.9876, 0.4831], ["O", 0.3145, 0.5391, 0.2564], ["Nd", 0.4744, 0.877, 0.855], ["O", 0.6496, 0.2251, 0.8957], ["Nd", 0.1701, 0.8885, 0.6212], ["O", 0.0026, 0.6652, 0.59], ["O", 0.7659, 0.9979, 0.396], ["O", 0.25, 0.068, 0.3349], ["O", 0.8727, 0.5703, 0.4912], ["O", 0.5064, 0.4289, 0.4195], ["O", 0.9267, 0.1301, 0.8751], ["O", 0.6912, 0.3427, 0.6318], ["O", 0.8301, 0.3313, 0.5381], ["Nd", 0.3664, 0.3385, 0.7333], ["Nd", 0.0383, 0.352, 0.5222], ["Nd", 0.375, 0.6775, 0.717], ["Nd", 0.5351, 0.9648, 0.3914], ["O", 0.1553, 0.2328, 0.7507], ["Nd", 0.0437, 0.7583, 0.5055], ["O", 0.2943, 0.0573, 0.6763], ["O", 0.3657, 0.3196, 0.8212], ["O", 0.96, 0.4517, 0.8893], ["O", 0.4119, 0.5382, 0.5105], ["O", 0.3861, 0.0132, 0.8275], ["O", 0.7533, 0.9938, 0.5784], ["Nd", 0.1407, 0.881, 0.8515], ["O", 0.5356, 0.0721, 0.5979], ["Nd", 0.8773, 0.9167, 0.6232], ["Nd", 0.5452, 0.8822, 0.6144], ["Nd", 0.74, 0.2871, 0.4546], ["O", 0.8013, 0.4507, 0.3895], ["O", 0.9084, 0.7721, 0.8853], ["O", 0.5171, 0.618, 0.3345], ["Nd", 0.4405, 0.034, 0.5132], ["Nd", 0.1398, 0.557, 0.829], ["Nd", 0.1967, 0.8488, 0.3632], ["O", 0.0836, 0.0292, 0.8354], ["O", 0.174, 0.9184, 0.2587], ["O", 0.6759, 0.0195, 0.8197], ["O", 0.2547, 0.2153, 0.4447], ["O", 0.1345, 0.7115, 0.4388], ["Nd", 0.4072, 0.4284, 0.2852], ["Nd", 0.3945, 0.5389, 0.4126], ["Nd", 0.6338, 0.6263, 0.6803], ["O", 0.0166, 0.3382, 0.7998], ["Nd", 0.0168, 0.2977, 0.7087], ["O", 0.4981, 0.8204, 0.529], ["O", 0.8399, 0.9101, 0.7769], ["O", 0.6917, 0.8377, 0.6729], ["O", 0.2366, 0.7462, 0.8868], ["O", 0.7846, 0.1995, 0.7026], ["O", 0.2173, 0.2609, 0.2558], ["O", 0.0029, 0.6559, 0.8166], ["Nd", 0.4362, 0.3516, 0.5058], ["O", 0.8534, 0.9289, 0.2873], ["O", 0.9387, 0.3147, 0.4374], ["O", 0.4712, 0.5616, 0.7513], ["O", 0.7438, 0.6876, 0.6024], ["O", 0.4994, 0.2836, 0.306], ["O", 0.4155, 0.7419, 0.4054], ["Nd", 0.4078, 0.2032, 0.3933], ["Nd", 0.5155, 0.2545, 0.8332], ["O", 0.2597, 0.4762, 0.8582], ["O", 0.6026, 0.895, 0.3169], ["Nd", 0.795, 0.103, 0.3157], ["O", 0.2205, 0.4839, 0.6823], ["Nd", 0.1386, 0.25, 0.8426], ["Nd", 0.0464, 0.0091, 0.7436], ["O", 0.9331, 0.0749, 0.6878], ["O", 0.7433, 0.3603, 0.811], ["Nd", 0.8191, 0.5378, 0.8654], ["O", 0.0323, 0.9183, 0.5612], ["O", 0.3853, 0.9239, 0.32], ["O", 0.3497, 0.149, 0.5571], ["O", 0.5008, 0.9017, 0.7045], ["O", 0.2484, 0.843, 0.5393], ["O", 0.6529, 0.183, 0.3656], ["O", 0.5266, 0.2358, 0.4729], ["O", 0.1987, 0.2963, 0.5522], ["Nd", 0.7418, 0.3682, 0.7225], ["Nd", 0.7711, 0.2034, 0.6081], ["Nd", 0.1466, 0.1091, 0.5208], ["Nd", 0.3912, 0.7206, 0.3061], ["O", 0.9287, 0.3644, 0.3175], ["Nd", 0.0893, 0.5594, 0.6324], ["O", 0.5047, 0.2481, 0.7402], ["H", 0.1439, 0.8561, 0.232], ["H", 0.8102, 0.8976, 0.2555], ["H", 0.8891, 0.1739, 0.211], ["H", 0.6654, 0.1585, 0.2237], ["H", 0.9047, 0.7794, 0.9218], ["H", 0.9841, 0.4472, 0.9239], ["H", 0.6235, 0.1934, 0.9296], ["H", 0.2183, 0.7252, 0.9223]]}, "structure_after_r2scan": {"lattice_angstrom": [[12.271, 0.0, 0.0], [-6.135, 10.627, 0.0], [0.0, 0.0, 26.262]], "sites_fractional": [["Mo", 0.194, 0.7224, 0.0713], ["Te", 0.858, 0.3883, 0.0055], ["Te", 0.861, 0.3893, 0.1395], ["Mo", 0.3588, 0.0582, 0.0713], ["Te", 0.0281, 0.7224, 0.0025], ["Te", 0.0287, 0.7259, 0.1395], ["Mo", 0.1968, 0.2266, 0.0676], ["Te", 0.8611, 0.8917, 0.0024], ["Te", 0.8635, 0.8933, 0.1384], ["Mo", 0.3614, 0.5592, 0.0709], ["Te", 0.0292, 0.2274, 0.9999], ["Te", 0.0348, 0.2258, 0.1382], ["Mo", 0.5304, 0.8897, 0.0715], ["Te", 0.1946, 0.5575, 0.002], ["Te", 0.195, 0.5569, 0.1405], ["Mo", 0.5298, 0.393, 0.071], ["Te", 0.1955, 0.0568, 0.0003], ["Te", 0.1929, 0.0624, 0.1379], ["Mo", 0.6935, 0.7235, 0.071], ["Te", 0.3661, 0.3959, 0.0009], ["Te", 0.3605, 0.391, 0.1388], ["Mo", 0.865, 0.0619, 0.07], ["Te", 0.5281, 0.7242, 0.002], ["Te", 0.5277, 0.7227, 0.1405], ["Mo", 0.6904, 0.2199, 0.072], ["Te", 0.3635, 0.8921, 0.0041], ["Te", 0.3622, 0.8914, 0.1395], ["Mo", 0.8608, 0.5589, 0.0719], ["Te", 0.5259, 0.2243, 0.0035], ["Te", 0.5245, 0.2238, 0.1402], ["Mo", 0.03, 0.8919, 0.0699], ["Te", 0.6963, 0.5585, 0.0021], ["Te", 0.6945, 0.5586, 0.1403], ["Mo", 0.0305, 0.3911, 0.071], ["Te", 0.6948, 0.057, 0.0024], ["Te", 0.6973, 0.0555, 0.1394], ["O", 0.7696, 0.5665, 0.7315], ["Nd", 0.4011, 0.0652, 0.2797], ["O", 0.5767, 0.7551, 0.8574], ["O", 0.9689, 0.1198, 0.4939], ["Nd", 0.8141, 0.218, 0.8419], ["O", 0.0058, 0.1554, 0.3374], ["Nd", 0.3566, 0.9692, 0.7302], ["Nd", 0.3038, 0.4563, 0.6038], ["O", 0.1723, 0.6375, 0.3401], ["O", 0.9834, 0.3231, 0.6158], ["Nd", 0.0189, 0.4992, 0.3983], ["Nd", 0.7104, 0.5494, 0.4352], ["Nd", 0.7237, 0.3304, 0.3219], ["Nd", 0.4602, 0.2057, 0.6302], ["O", 0.3633, 0.9749, 0.4291], ["O", 0.2393, 0.3771, 0.3595], ["Nd", 0.4631, 0.5344, 0.8368], ["Nd", 0.5878, 0.6663, 0.5403], ["Nd", 0.7252, 0.9828, 0.7276], ["O", 0.3234, 0.6999, 0.7915], ["Nd", 0.2888, 0.6833, 0.4964], ["Nd", 0.8085, 0.9119, 0.8513], ["O", 0.6232, 0.0506, 0.4769], ["O", 0.4458, 0.3937, 0.6453], ["O", 0.4651, 0.6528, 0.6271], ["Nd", 0.0877, 0.0477, 0.2931], ["O", 0.9915, 0.8473, 0.6725], ["O", 0.6836, 0.7522, 0.4639], ["O", 0.6136, 0.4921, 0.5241], ["O", 0.15, 0.8858, 0.7562], ["O", 0.9125, 0.178, 0.2419], ["O", 0.1847, 0.5358, 0.5596], ["Nd", 0.1005, 0.3502, 0.2866], ["Nd", 0.7756, 0.5037, 0.5721], ["Nd", 0.995, 0.6857, 0.7227], ["O", 0.6007, 0.4612, 0.8541], ["O", 0.8235, 0.7, 0.3799], ["Nd", 0.0719, 0.2342, 0.4151], ["O", 0.1693, 0.4677, 0.4502], ["O", 0.6335, 0.1478, 0.2621], ["O", 0.9558, 0.4805, 0.7022], ["Nd", 0.7029, 0.7861, 0.3676], ["O", 0.2012, 0.7495, 0.6742], ["Nd", 0.7537, 0.9705, 0.4877], ["O", 0.3043, 0.5161, 0.2652], ["Nd", 0.4696, 0.8617, 0.8399], ["O", 0.6198, 0.1727, 0.8858], ["Nd", 0.1615, 0.8811, 0.6188], ["O", 0.9906, 0.6513, 0.5897], ["O", 0.7583, 0.9857, 0.4006], ["O", 0.2335, 0.0287, 0.3424], ["O", 0.8574, 0.5628, 0.4918], ["O", 0.4785, 0.4049, 0.4213], ["O", 0.922, 0.124, 0.8725], ["O", 0.6822, 0.3327, 0.6302], ["O", 0.8225, 0.3223, 0.5384], ["Nd", 0.3567, 0.321, 0.7292], ["Nd", 0.0305, 0.3398, 0.5247], ["Nd", 0.3706, 0.6634, 0.7124], ["Nd", 0.5343, 0.9503, 0.3957], ["O", 0.1462, 0.2231, 0.7437], ["Nd", 0.0297, 0.7434, 0.5096], ["O", 0.2824, 0.055, 0.6707], ["O", 0.3566, 0.3026, 0.8151], ["O", 0.9283, 0.4479, 0.8792], ["O", 0.3985, 0.522, 0.512], ["O", 0.3764, 0.9985, 0.8175], ["O", 0.7433, 0.9845, 0.582], ["Nd", 0.1445, 0.8736, 0.8393], ["O", 0.5272, 0.0593, 0.6007], ["Nd", 0.8638, 0.8961, 0.6234], ["Nd", 0.5414, 0.8723, 0.6143], ["Nd", 0.7305, 0.2647, 0.4572], ["O", 0.7852, 0.4274, 0.3968], ["O", 0.8854, 0.7557, 0.8737], ["O", 0.5024, 0.6043, 0.3453], ["Nd", 0.4345, 0.0241, 0.5163], ["Nd", 0.1355, 0.5448, 0.8314], ["Nd", 0.209, 0.829, 0.3752], ["O", 0.0827, 0.021, 0.8288], ["O", 0.1995, 0.9582, 0.2389], ["O", 0.6817, 0.008, 0.8131], ["O", 0.2317, 0.1846, 0.4476], ["O", 0.1242, 0.6946, 0.4451], ["Nd", 0.3935, 0.4076, 0.3026], ["Nd", 0.3741, 0.5248, 0.4204], ["Nd", 0.6277, 0.61, 0.6803], ["O", 0.0113, 0.3339, 0.7961], ["Nd", 0.0095, 0.2885, 0.7039], ["O", 0.4898, 0.8063, 0.5318], ["O", 0.8407, 0.9073, 0.7708], ["O", 0.6812, 0.8175, 0.6741], ["O", 0.248, 0.7529, 0.8832], ["O", 0.7816, 0.1915, 0.7004], ["O", 0.2125, 0.2381, 0.2643], ["O", 0.0202, 0.659, 0.8079], ["Nd", 0.4196, 0.335, 0.5064], ["O", 0.8526, 0.919, 0.2956], ["O", 0.9301, 0.2993, 0.4406], ["O", 0.4601, 0.5433, 0.7459], ["O", 0.7342, 0.6686, 0.6037], ["O", 0.487, 0.2631, 0.3173], ["O", 0.3987, 0.7287, 0.4101], ["Nd", 0.3913, 0.1802, 0.4005], ["Nd", 0.5092, 0.2403, 0.8258], ["O", 0.2511, 0.4543, 0.8589], ["O", 0.5971, 0.8796, 0.3202], ["Nd", 0.787, 0.082, 0.3187], ["O", 0.2102, 0.4779, 0.6781], ["Nd", 0.1289, 0.2385, 0.8334], ["Nd", 0.0415, 0.0011, 0.7383], ["O", 0.9262, 0.0642, 0.6824], ["O", 0.724, 0.3355, 0.8035], ["Nd", 0.8077, 0.5378, 0.8369], ["O", 0.0199, 0.904, 0.5604], ["O", 0.3827, 0.9035, 0.3234], ["O", 0.3391, 0.1366, 0.5562], ["O", 0.4934, 0.8882, 0.7066], ["O", 0.2417, 0.8339, 0.541], ["O", 0.6567, 0.1592, 0.3682], ["O", 0.5188, 0.2234, 0.474], ["O", 0.1969, 0.2895, 0.5513], ["Nd", 0.739, 0.3581, 0.7168], ["Nd", 0.7625, 0.1938, 0.6073], ["Nd", 0.1335, 0.0986, 0.5237], ["Nd", 0.3829, 0.7004, 0.3148], ["O", 0.9254, 0.3557, 0.3233], ["Nd", 0.0835, 0.551, 0.6303], ["O", 0.4924, 0.2266, 0.7331], ["H", 0.1652, 0.8691, 0.2338], ["H", 0.8054, 0.8779, 0.2653], ["H", 0.869, 0.2126, 0.2233], ["H", 0.6569, 0.1478, 0.2271], ["H", 0.8751, 0.7466, 0.9102], ["H", 0.9313, 0.4468, 0.9159], ["H", 0.5915, 0.1412, 0.9195], ["H", 0.2419, 0.7468, 0.9198]]}, "definitions": "The barrier for holes is the channel's valence edge less the insulator's, and that for electrons is the insulator's conduction edge less the channel's. By our own rule, the glass's valence edge passes over one filled level for every 20 anions, which in oxides usually puts it 0.2 to 0.7 eV under the highest, and with nitrogen can put it further. Its conduction edge passes over up to as many empty levels that are spread over fewer than ten atoms.", "run_times": ["r²SCAN and HSE06 on the channel in our DFT code, 2 runs (3 to 12 atoms): 17 to 235 s each on 16 vCPUs (AMD EPYC, Intel Xeon).", "melt, quench and vibrations of the glass with PET-MAD, 6 runs (95 atoms): 1,860 to 2,078 s each on 4 vCPUs (AMD EPYC).", "r²SCAN relaxation of the glass in our DFT code, 6 runs (95 atoms): 143 to 691 s each on 16 vCPUs (AMD EPYC, Intel Xeon).", "levels of the glass in our DFT code, once with HSE06 and twice with dielectric-dependent PBE0, 6 runs (95 atoms): 255 to 420 s each on 16 vCPUs (AMD EPYC, Intel Xeon).", "melt and quench of the film with PET-MAD, 16 runs (137 atoms): 1,646 to 2,741 s each on 4 vCPUs (AMD EPYC).", "relaxation of the sheet on the film with PET-MAD and D3, 16 runs (173 atoms): 263 to 683 s each on 4 vCPUs (AMD EPYC, Intel Xeon).", "r²SCAN+rVV10 relaxation of the stack in our DFT code, 16 runs (173 atoms): 135 to 342 s each on 16 vCPUs (AMD EPYC, Intel Xeon)."]}